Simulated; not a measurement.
{"formula": "Zr5Pd9P7", "space_group": "Amm2", "property": "surface energy and work function", "of": {"face": "(0 1 0)", "terminations": ["half a plane of Zr, with Pd at 1.34 Å beneath it as cut", "half a plane of Zr, with P at 0.55 Å beneath it as cut"]}, "method": {"name": "r²SCAN on a slab", "program": "dft", "known_error": "In our r²SCAN tests, work functions were 0.2 eV too low on average and up to 0.7 (37 faces of 16 crystals), and five elements' mean surface energies within 21% of measurement; compounds' are untested."}, "notes": ["The surface stress is rough: in our test on one face of a metal, it went from 0.8 to 1.9 N/m with the mesh and the thickness.", "The cut leaves half of one plane on each side, and a face that ends in a whole plane can have very different values.", "The cut breaks 16.0 Zr–Pd (2.90 to 3.21 Å), 10.0 Zr–P (2.72 to 2.75 Å), 8.0 Pd–P (2.43 to 2.45 Å), 8.0 Pd–Pd (2.94 Å) and 2.0 Zr–Zr (3.43 Å) bonds per nm², besides 8.0 Pd–P (3.20 Å) contacts, for the two new faces together.", "The slab's two sides differ, so its energy and stress are their means, and any pair of numbers is in the order of the terminations.", "The slab is bare and stoichiometric. A learned potential (PET-OMat) chose its cut and starting positions, from which r²SCAN relaxed it, with its middle held. A reconstruction may have been missed, and no other thickness was tried."], "structure": {"cell": {"a": 3.829, "b": 26.478, "c": 6.519}, "sites": [["Zr", "2a", 0, 0, 0], ["Zr", "4d", 0, 0.0888, 0.384], ["Zr", "4e", 0.5, 0.2287, 0.7895], ["Pd", "2b", 0.5, 0, 0.3557], ["Pd", "4d", 0, 0.1393, 0.8316], ["Pd", "4d", 0, 0.1968, 0.459], ["Pd", "4e", 0.5, 0.0586, 0.7331], ["Pd", "4e", 0.5, 0.1581, 0.1754], ["P", "2a", 0, 0, 0.6012], ["P", "4d", 0, 0.214, 0.0758], ["P", "4e", 0.5, 0.0682, 0.0986], ["P", "4e", 0.5, 0.144, 0.5872]], "relaxed_in": "r²SCAN", "starting_structure": "a measured one from the Crystallography Open Database", "slab": {"atoms": 42, "thickness_A": 13.2, "surface_cell": {"a": 7.56, "b": 7.56, "gamma": 60.9}}}, "values": {"mean_surface_energy_J_per_m2": 1.62, "work_function_eV": [3.15, 3.54], "mean_tensile_surface_stress_averaged_over_directions_N_per_m": 1.5, "outer_atoms_move_out_from_slab_middle_A": [{"Zr": -0.39}, {"Zr": -0.19}]}, "ground_state": {"method": "r²SCAN", "program": "dft", "energy_above_hull_meV_per_atom": 0, "magnetic_order": "none"}, "notes_on_the_results": {"notes": ["Another cut of this face gives 1.64 J/m², as the mean of its two sides."]}, "run_times": {"this_property": ["The learned potential PET-OMat, first guess at the structure, which DFT may not use (21 atoms): 9 s on 4 vCPUs (AMD EPYC).", "The learned potential PET-OMat, screening and relaxations of candidate slabs, 3 runs (at most 112 atoms): from 1.7 min (1 face) to 6.7 min (14 faces) on 16 vCPUs (AMD EPYC), summing to 12 min.", "r²SCAN relaxation in a fixed cell, 6 runs (cell with vacuum): from 37 s (21 atoms, 60 k-points, 6 steps) to 4.3 min (105 atoms, 16 k-points, 6 steps) on 16 vCPUs (AMD EPYC), summing to 13 min.", "r²SCAN single point, 11 runs: from 36 s (21 atoms, 135 k-points, cell with vacuum) to 4.8 min (105 atoms, 36 k-points, cell with vacuum) on 16 vCPUs (AMD EPYC), summing to 20 min.", "Together these used 12 vCPU-hours.", "These runs were for 6 cuts of its faces together."]}}